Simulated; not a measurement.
{"material": "amorphous Ti₀.₇Si₀.₃O₂ on monolayer WS₂", "family": "amorphous insulators on monolayer channels", "design": {"channel": "WS2", "host": "Ti", "guest": "Si", "share": 0.3, "nitrogen": 0}, "what": "one periodic stack of amorphous Ti₀.₇Si₀.₃O₂ and monolayer WS₂, with two interfaces", "formula": "Ti28W12H8O84S24Si12", "method": "A stack is periodic, with one perfect trigonal prismatic sheet of 12 formula units between the two faces of a film of the insulator. The film was melted and quenched alone by the learned potential PET-MAD, with every mass set to 25 u, and four hydrogens on each face, which extra anions balance (two H₂O in an oxide). Restraints kept it within 21 Å, the anions apart, and each hydrogen on an anion near its face. That potential, with D3's dispersion, laid the sheet on the film and set the stack's height. Then r²SCAN+rVV10 relaxed its atoms for up to about eight steps at Γ, and r²SCAN at one other k-point lined up the sheet and the film's middle by the potentials at their atoms. The insulator's edges are medians over 6 cells of the glass alone, which PET-MAD quenched and r²SCAN relaxed. They are from PBE0 with 1/ε∞ of exact exchange, in one snapshot of PET-MAD's zero-point and 300 K vibrations. The sheet is cut from the 2H crystal, as r²SCAN+rVV10 relaxes that. Its edges are the free sheet's in HSE06, each moved as spin–orbit coupling moves r²SCAN's. The code is our DFT code, but for the crystal, the spin–orbit shifts and the glass's ε∞, which are VASP's.", "check_against_measurements": {"summary": "This method failed its check, against 20 barriers for holes by photoemission on MoS₂ and WS₂ of one or more layers. A change of insulator was 1.31 eV off (root mean square), where 0.5 was allowed and predicting no change gives 1.28. The values were 1.0 eV off, and the worst, one each of TiO₂ and ZnO, 2.5 eV. Three changes of channel on silica were 0.95 eV off, against 0.57. Six conduction edges by internal photoemission were from 0.4 eV too low to 1.4 eV too high. These figures are from before hydrogen was tethered to the anions in the melt. The channel's gap, which the barrier for electrons subtracts, is unchecked, as are the density, the permittivity and the bonds.", "properties": {}}, "caveats": ["The barriers rest on the dipoles of the film's faces, which the potential and the assumed amount of hydrogen set, and the standard errors leave that out. The potential feels no long-range field, and nothing keeps a film unpolarised. So a stack's barriers are for the film's middle, between faces whose own can differ by 2 eV. An insulator that is grown on a sheet may meet it quite differently, and its screening of the sheet's gap isn't included.", "A stack has a gap if r²SCAN gives it over 0.3 eV at its one k-point. The others are averaged in, and the mean is unsound if they are the majority.", "By our own rule, a cell is partly crystallised if its cations' strongest Bragg peak is over half a perfect crystal's. Glassy ones have 0.15 to 0.4 of it, and some lie between.", "The hybrid's gaps of these glasses can miss those of real films by about 2 eV either way. Silica's is 9.9 eV against a measured 8.9 (Afanas'ev and Stesmans, 2000).", "The quick quench leaves defects in some films, such as molecules of water, or silicon with under four anions."], "this_stack": {"electron_barrier_ev": 0.549, "hole_barrier_ev": 3.268, "r2scan_gap_at_one_k_point_ev": 1.364}, "mean_of_all_stacks": {"electron_barrier_ev": 0.587, "hole_barrier_ev": 3.224, "percent_with_a_gap": 100.0}, "partly_crystallised": false, "strongest_bragg_peak_of_the_cations": 0.152, "closest_pair_across_without_hydrogen": {"atoms": "S–O", "angstrom": 2.87}, "hydrogens_on_no_anion": 0, "oxygens_with_two_or_more_hydrogens": 1, "silicons_with_under_four_anions": 0, "quench_ps": 14.1, "structure_from_learned_potential": {"lattice_angstrom": [[10.97, 0.0, 0.0], [-5.485, 9.5, 0.0], [0.0, 0.0, 26.494]], "sites_fractional": [["W", 0.1669, 0.6728, 0.0474], ["S", 0.8336, 0.3397, 0.988], ["S", 0.8335, 0.3396, 0.1059], ["W", 0.3336, 0.0061, 0.0467], ["S", 0.0006, 0.6731, 0.9882], ["S", 0.9999, 0.6738, 0.106], ["W", 0.1675, 0.1739, 0.0469], ["S", 0.834, 0.8398, 0.9877], ["S", 0.8343, 0.8406, 0.1051], ["W", 0.3338, 0.5066, 0.0469], ["S", 0.0005, 0.1733, 0.9879], ["S", 0.0, 0.1732, 0.1058], ["W", 0.5006, 0.8395, 0.047], ["S", 0.1674, 0.5071, 0.988], ["S", 0.1673, 0.5066, 0.1062], ["W", 0.5002, 0.3399, 0.0469], ["S", 0.1676, 0.0068, 0.9879], ["S", 0.1675, 0.0071, 0.1057], ["W", 0.6673, 0.6732, 0.0469], ["S", 0.3344, 0.3401, 0.9878], ["S", 0.3342, 0.3405, 0.1057], ["W", 0.834, 0.0067, 0.0467], ["S", 0.5011, 0.6734, 0.9879], ["S", 0.5014, 0.6736, 0.1058], ["W", 0.6674, 0.1729, 0.0469], ["S", 0.3333, 0.839, 0.9884], ["S", 0.3346, 0.8407, 0.106], ["W", 0.8341, 0.5063, 0.0471], ["S", 0.5007, 0.1731, 0.988], ["S", 0.4999, 0.173, 0.1052], ["W", 0.0008, 0.8401, 0.0468], ["S", 0.6676, 0.5063, 0.9882], ["S", 0.6671, 0.5066, 0.1059], ["W", 0.0008, 0.3402, 0.0469], ["S", 0.667, 0.0063, 0.988], ["S", 0.6675, 0.0067, 0.1058], ["O", 0.0077, 0.8322, 0.858], ["O", 0.1749, 0.6209, 0.7083], ["O", 0.9261, 0.3955, 0.7588], ["O", 0.4555, 0.3838, 0.5583], ["O", 0.5973, 0.5711, 0.2655], ["O", 0.6254, 0.1129, 0.444], ["Ti", 0.6224, 0.1916, 0.2742], ["Ti", 0.7, 0.8633, 0.6103], ["Ti", 0.352, 0.9901, 0.3433], ["Ti", 0.9245, 0.7978, 0.6877], ["Ti", 0.4066, 0.6478, 0.4464], ["O", 0.9745, 0.8926, 0.7476], ["O", 0.8642, 0.42, 0.6638], ["Si", 0.1836, 0.7497, 0.4195], ["O", 0.7334, 0.6496, 0.4675], ["O", 0.6894, 0.5448, 0.8178], ["Ti", 0.0556, 0.1139, 0.4746], ["O", 0.6751, 0.3636, 0.4461], ["O", 0.0852, 0.8165, 0.6612], ["O", 0.2241, 0.1012, 0.6356], ["O", 0.6547, 0.3619, 0.7421], ["Ti", 0.5056, 0.1996, 0.4474], ["O", 0.7419, 0.9953, 0.5629], ["Ti", 0.6882, 0.423, 0.6764], ["Ti", 0.7634, 0.1981, 0.7663], ["Ti", 0.7644, 0.9563, 0.8135], ["O", 0.9187, 0.4618, 0.492], ["Ti", 0.8392, 0.9324, 0.3554], ["Ti", 0.6179, 0.6673, 0.8222], ["O", 0.7315, 0.5488, 0.3721], ["O", 0.7774, 0.7829, 0.2135], ["O", 0.6808, 0.7942, 0.772], ["O", 0.4505, 0.0331, 0.2843], ["Ti", 0.0807, 0.8735, 0.7961], ["O", 0.1861, 0.0926, 0.8002], ["O", 0.0018, 0.5384, 0.5827], ["Si", 0.593, 0.9655, 0.4153], ["O", 0.9795, 0.0721, 0.3202], ["O", 0.3922, 0.6172, 0.6336], ["Si", 0.9085, 0.5546, 0.5374], ["O", 0.9646, 0.5339, 0.3339], ["O", 0.1096, 0.1639, 0.4119], ["O", 0.7138, 0.8204, 0.3088], ["O", 0.0928, 0.4129, 0.6481], ["O", 0.8443, 0.6088, 0.7041], ["O", 0.7428, 0.4705, 0.5581], ["O", 0.3349, 0.5098, 0.7405], ["O", 0.6825, 0.2056, 0.5367], ["Si", 0.2604, 0.9689, 0.5053], ["O", 0.4739, 0.9787, 0.8895], ["O", 0.4886, 0.2623, 0.8193], ["O", 0.4153, 0.2967, 0.2159], ["O", 0.8918, 0.1928, 0.4957], ["O", 0.9563, 0.7147, 0.5244], ["O", 0.6846, 0.0703, 0.8178], ["Ti", 0.2426, 0.947, 0.6286], ["O", 0.3724, 0.5277, 0.5013], ["O", 0.9474, 0.0442, 0.8323], ["Si", 0.7998, 0.156, 0.5475], ["O", 0.2003, 0.2525, 0.5133], ["O", 0.8935, 0.9404, 0.4821], ["O", 0.8781, 0.7168, 0.2943], ["Si", 0.5199, 0.9555, 0.6916], ["O", 0.5879, 0.3203, 0.3016], ["O", 0.1585, 0.3443, 0.8094], ["O", 0.6512, 0.2294, 0.2073], ["Si", 0.6426, 0.3871, 0.8027], ["O", 0.6141, 0.6917, 0.5807], ["O", 0.1282, 0.1943, 0.7151], ["Ti", 0.9417, 0.3612, 0.3366], ["O", 0.4966, 0.5846, 0.4073], ["O", 0.8862, 0.2528, 0.5947], ["Ti", 0.9819, 0.5465, 0.723], ["O", 0.8438, 0.8622, 0.645], ["Ti", 0.9216, 0.7958, 0.4664], ["O", 0.0578, 0.6995, 0.772], ["Si", 0.2571, 0.2168, 0.6794], ["O", 0.3297, 0.3383, 0.3178], ["O", 0.7424, 0.9911, 0.394], ["O", 0.4303, 0.5435, 0.8326], ["O", 0.6047, 0.5201, 0.657], ["O", 0.4176, 0.1379, 0.3915], ["O", 0.7918, 0.2301, 0.3014], ["O", 0.5295, 0.8329, 0.4552], ["O", 0.3988, 0.9669, 0.6596], ["O", 0.2552, 0.6276, 0.81], ["O", 0.4098, 0.1223, 0.5095], ["O", 0.2736, 0.8661, 0.4643], ["Ti", 0.2644, 0.505, 0.6772], ["O", 0.9022, 0.3163, 0.4025], ["Ti", 0.2624, 0.7482, 0.7626], ["Ti", 0.4769, 0.3856, 0.2776], ["O", 0.6883, 0.8165, 0.8644], ["O", 0.7492, 0.3375, 0.8286], ["Ti", 0.8128, 0.2971, 0.4588], ["O", 0.0151, 0.6949, 0.4261], ["O", 0.2827, 0.9315, 0.7828], ["O", 0.2041, 0.8153, 0.3627], ["O", 0.9064, 0.8304, 0.391], ["O", 0.6056, 0.9058, 0.6561], ["O", 0.876, 0.1243, 0.7558], ["O", 0.479, 0.9381, 0.3728], ["O", 0.1321, 0.9864, 0.4831], ["O", 0.6264, 0.1063, 0.7187], ["Ti", 0.4885, 0.5274, 0.6097], ["Si", 0.7413, 0.7198, 0.2709], ["Si", 0.2921, 0.5019, 0.7992], ["O", 0.5882, 0.2773, 0.628], ["O", 0.3669, 0.2003, 0.7175], ["Ti", 0.5906, 0.2988, 0.5621], ["Ti", 0.6183, 0.5175, 0.4265], ["O", 0.2207, 0.0578, 0.328], ["O", 0.4372, 0.8387, 0.7356], ["Si", 0.9623, 0.4058, 0.6194], ["Ti", 0.1629, 0.177, 0.3425], ["Ti", 0.9122, 0.6634, 0.356], ["O", 0.4467, 0.3522, 0.4599], ["Ti", 0.3544, 0.1274, 0.7789], ["O", 0.3208, 0.3696, 0.6527], ["O", 0.1066, 0.3543, 0.3256], ["Si", 0.3618, 0.375, 0.5066], ["O", 0.2392, 0.9096, 0.5626], ["Ti", 0.0606, 0.1705, 0.7811], ["O", 0.2418, 0.6386, 0.4235], ["H", 0.1987, 0.4368, 0.3264], ["H", 0.3305, 0.207, 0.2132], ["H", 0.5833, 0.2491, 0.1916], ["H", 0.8639, 0.8703, 0.2098], ["H", 0.8459, 0.4129, 0.8301], ["H", 0.9719, 0.8918, 0.8704], ["H", 0.4776, 0.8939, 0.8949], ["H", 0.5527, 0.0327, 0.867]]}, "structure_after_r2scan": {"lattice_angstrom": [[10.97, 0.0, 0.0], [-5.485, 9.5, 0.0], [0.0, 0.0, 26.494]], "sites_fractional": [["W", 0.1493, 0.6712, 0.0276], ["S", 0.8162, 0.339, 0.968], ["S", 0.816, 0.3383, 0.0864], ["W", 0.3165, 0.0056, 0.0272], ["S", 0.9827, 0.6713, 0.9686], ["S", 0.9827, 0.6711, 0.0869], ["W", 0.1495, 0.172, 0.0272], ["S", 0.8185, 0.839, 0.9689], ["S", 0.816, 0.8387, 0.0867], ["W", 0.3159, 0.5054, 0.0272], ["S", 0.9827, 0.1719, 0.9679], ["S", 0.9828, 0.172, 0.0864], ["W", 0.4827, 0.8383, 0.0272], ["S", 0.1494, 0.5053, 0.9679], ["S", 0.1493, 0.5047, 0.0867], ["W", 0.4825, 0.3386, 0.0272], ["S", 0.1494, 0.0052, 0.9681], ["S", 0.1503, 0.006, 0.0866], ["W", 0.6496, 0.6719, 0.0273], ["S", 0.3158, 0.3387, 0.9678], ["S", 0.3159, 0.3387, 0.0864], ["W", 0.8162, 0.0053, 0.0273], ["S", 0.4826, 0.6716, 0.968], ["S", 0.4828, 0.6719, 0.0865], ["W", 0.6494, 0.1719, 0.0271], ["S", 0.3149, 0.8375, 0.9683], ["S", 0.3164, 0.8388, 0.0865], ["W", 0.8157, 0.5051, 0.0275], ["S", 0.4829, 0.1724, 0.9678], ["S", 0.483, 0.1723, 0.0864], ["W", 0.9835, 0.8384, 0.0279], ["S", 0.6494, 0.5054, 0.9678], ["S", 0.6489, 0.5051, 0.0866], ["W", 0.9828, 0.3386, 0.0272], ["S", 0.6496, 0.0051, 0.9679], ["S", 0.649, 0.0052, 0.0865], ["O", 0.0099, 0.814, 0.862], ["O", 0.1799, 0.6103, 0.7141], ["O", 0.9357, 0.3843, 0.7634], ["O", 0.4578, 0.3871, 0.5652], ["O", 0.6002, 0.5863, 0.2711], ["O", 0.6309, 0.1177, 0.451], ["Ti", 0.6193, 0.2009, 0.2731], ["Ti", 0.7134, 0.8642, 0.6165], ["Ti", 0.3635, 0.9993, 0.3483], ["Ti", 0.9404, 0.7945, 0.6897], ["Ti", 0.4128, 0.6526, 0.4519], ["O", 0.984, 0.8876, 0.7501], ["O", 0.8658, 0.4101, 0.6694], ["Si", 0.1921, 0.7571, 0.4244], ["O", 0.7396, 0.6524, 0.4737], ["O", 0.7023, 0.5467, 0.8249], ["Ti", 0.0581, 0.1175, 0.4799], ["O", 0.6824, 0.3687, 0.4528], ["O", 0.1008, 0.8054, 0.6663], ["O", 0.2403, 0.0923, 0.6487], ["O", 0.6643, 0.3672, 0.7485], ["Ti", 0.5125, 0.2047, 0.453], ["O", 0.7371, 0.992, 0.5689], ["Ti", 0.6949, 0.4233, 0.6826], ["Ti", 0.7787, 0.192, 0.7734], ["Ti", 0.7725, 0.9498, 0.823], ["O", 0.9257, 0.4625, 0.4983], ["Ti", 0.8475, 0.9396, 0.3622], ["Ti", 0.6218, 0.6617, 0.8301], ["O", 0.7336, 0.5501, 0.3773], ["O", 0.7834, 0.8056, 0.221], ["O", 0.6875, 0.7903, 0.7803], ["O", 0.4534, 0.0407, 0.2878], ["Ti", 0.081, 0.8593, 0.7997], ["O", 0.1962, 0.0775, 0.8114], ["O", 0.0056, 0.5346, 0.5895], ["Si", 0.6029, 0.9734, 0.4206], ["O", 0.9849, 0.0725, 0.3238], ["O", 0.3891, 0.6026, 0.643], ["Si", 0.9149, 0.5542, 0.5438], ["O", 0.9704, 0.5447, 0.3375], ["O", 0.108, 0.165, 0.4168], ["O", 0.7152, 0.8294, 0.3175], ["O", 0.0951, 0.4023, 0.6543], ["O", 0.8564, 0.6068, 0.7069], ["O", 0.7484, 0.4725, 0.5649], ["O", 0.3329, 0.4991, 0.7504], ["O", 0.6845, 0.2061, 0.5435], ["Si", 0.2667, 0.9747, 0.511], ["O", 0.4496, 0.9982, 0.8581], ["O", 0.4991, 0.2684, 0.8276], ["O", 0.4124, 0.3278, 0.2148], ["O", 0.8922, 0.1906, 0.5004], ["O", 0.9633, 0.7145, 0.5303], ["O", 0.7021, 0.0722, 0.8274], ["Ti", 0.2581, 0.9405, 0.6352], ["O", 0.3784, 0.5336, 0.5073], ["O", 0.9553, 0.0255, 0.8401], ["Si", 0.8001, 0.1533, 0.5523], ["O", 0.205, 0.2571, 0.5181], ["O", 0.8987, 0.9421, 0.4889], ["O", 0.8788, 0.7276, 0.3009], ["Si", 0.5312, 0.9458, 0.7], ["O", 0.5823, 0.3297, 0.2988], ["O", 0.1623, 0.3322, 0.8209], ["O", 0.6409, 0.2235, 0.2055], ["Si", 0.6532, 0.3885, 0.8094], ["O", 0.615, 0.6913, 0.5893], ["O", 0.1444, 0.1891, 0.7267], ["Ti", 0.939, 0.3694, 0.3388], ["O", 0.5013, 0.5875, 0.4128], ["O", 0.8909, 0.2479, 0.5993], ["Ti", 0.9875, 0.5364, 0.728], ["O", 0.8645, 0.8622, 0.6458], ["Ti", 0.9285, 0.7987, 0.4725], ["O", 0.057, 0.6828, 0.7775], ["Si", 0.2757, 0.2075, 0.6929], ["O", 0.3275, 0.3461, 0.3205], ["O", 0.756, 0.0045, 0.4014], ["O", 0.4346, 0.5382, 0.8413], ["O", 0.6159, 0.5267, 0.6653], ["O", 0.4324, 0.1521, 0.3953], ["O", 0.7886, 0.2431, 0.3025], ["O", 0.5376, 0.8385, 0.4593], ["O", 0.416, 0.9572, 0.6643], ["O", 0.2527, 0.6159, 0.8188], ["O", 0.4146, 0.1284, 0.5155], ["O", 0.2819, 0.8743, 0.4693], ["Ti", 0.2636, 0.4844, 0.686], ["O", 0.902, 0.3214, 0.4053], ["Ti", 0.2661, 0.7338, 0.7687], ["Ti", 0.4728, 0.3994, 0.2778], ["O", 0.6883, 0.81, 0.8721], ["O", 0.7562, 0.3325, 0.8338], ["Ti", 0.8188, 0.3017, 0.4629], ["O", 0.0234, 0.7021, 0.4309], ["O", 0.2738, 0.911, 0.7821], ["O", 0.217, 0.8245, 0.3679], ["O", 0.9119, 0.8348, 0.3979], ["O", 0.6233, 0.897, 0.6671], ["O", 0.8887, 0.1155, 0.7641], ["O", 0.4929, 0.951, 0.3771], ["O", 0.1372, 0.9904, 0.4891], ["O", 0.6344, 0.0975, 0.7277], ["Ti", 0.4945, 0.5251, 0.6186], ["Si", 0.7438, 0.7342, 0.2768], ["Si", 0.2927, 0.4918, 0.8094], ["O", 0.5888, 0.2787, 0.6342], ["O", 0.3784, 0.1852, 0.733], ["Ti", 0.5949, 0.3007, 0.5681], ["Ti", 0.6236, 0.5219, 0.4324], ["O", 0.2279, 0.0656, 0.336], ["O", 0.444, 0.8284, 0.7436], ["Si", 0.966, 0.3996, 0.6251], ["Ti", 0.1664, 0.1819, 0.3469], ["Ti", 0.9131, 0.669, 0.3611], ["O", 0.4546, 0.3584, 0.4671], ["Ti", 0.3666, 0.1094, 0.7949], ["O", 0.3368, 0.3594, 0.6651], ["O", 0.0998, 0.357, 0.3277], ["Si", 0.3669, 0.3806, 0.5128], ["O", 0.2471, 0.9128, 0.5681], ["Ti", 0.0712, 0.159, 0.7916], ["O", 0.2492, 0.6451, 0.4288], ["H", 0.1933, 0.4382, 0.3252], ["H", 0.3208, 0.2649, 0.2013], ["H", 0.5712, 0.2226, 0.1831], ["H", 0.8649, 0.8979, 0.2188], ["H", 0.8497, 0.404, 0.8442], ["H", 0.9842, 0.8785, 0.8775], ["H", 0.4281, 0.9204, 0.8811], ["H", 0.5512, 0.0383, 0.8509]]}, "definitions": "The barrier for holes is the channel's valence edge less the insulator's, and that for electrons is the insulator's conduction edge less the channel's. By our own rule, the glass's valence edge passes over one filled level for every 20 anions, which in oxides usually puts it 0.2 to 0.7 eV under the highest, and with nitrogen can put it further. Its conduction edge passes over up to as many empty levels that are spread over fewer than ten atoms.", "run_times": ["r²SCAN and HSE06 on the channel in our DFT code, 2 runs (3 to 12 atoms): 22 to 28 s each on 16 vCPUs (AMD EPYC, Intel Xeon).", "melt, quench and vibrations of the glass with PET-MAD, 6 runs (108 atoms): 1,566 to 6,342 s each on 4 vCPUs (AMD EPYC, Intel Xeon).", "r²SCAN relaxation of the glass in our DFT code, 6 runs (108 atoms): 240 to 844 s each on 16 vCPUs (AMD EPYC, Intel Xeon).", "levels of the glass in our DFT code, once with HSE06 and twice with dielectric-dependent PBE0, 6 runs (108 atoms): 323 to 597 s each on 16 vCPUs (AMD EPYC, Intel Xeon).", "melt and quench of the film with PET-MAD, 16 runs (132 atoms): 2,001 to 2,601 s each on 4 vCPUs (AMD EPYC).", "relaxation of the sheet on the film with PET-MAD and D3, 16 runs (168 atoms): 428 to 1,498 s each on 4 vCPUs (AMD EPYC).", "r²SCAN+rVV10 relaxation of the stack in our DFT code, 16 runs (168 atoms): 64 to 154 s each on 16 vCPUs (AMD EPYC, Intel Xeon)."]}